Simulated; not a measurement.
{"formula": "Sc2NiIr3Si4", "space_group": "P-4m2", "property": "Bader charges", "method": {"name": "r²SCAN, with Bader's analysis of the density", "program": "our DFT code", "known_error": "In our tests on over 100 crystals, our DFT code's and VASP's mean charges of an element differed by 0.01 e in the median, and by about 0.3 e at most, in perchlorates, where our DFT code's match a calculation with all the electrons."}, "notes": ["Sites are numbered by element in the order of the structure's list, and are given only where an element's atoms differ by 0.05 e or more.", "A Bader charge is not an oxidation state: in a salt it's usually smaller, and in an alloy it also counts how the atoms share the space.", "Our own script averages the atoms' charges, and gives any maximum of the density on a bond between two like atoms of a non-metal or metalloid to those atoms.", "Electrons between the atoms, as in an electride, count as an atom's unless the density has a maximum there.", "The values leave out spin–orbit coupling."], "structure": {"cell": {"a": 3.875, "c": 10.192}, "sites": [["Sc", "2g", 0, 0.5, 0.2442], ["Ni", "1a", 0, 0, 0], ["Ir", "1b", 0.5, 0.5, 0], ["Ir", "2g", 0, 0.5, 0.638], ["Si", "1c", 0.5, 0.5, 0.5], ["Si", "1d", 0, 0, 0.5], ["Si", "2g", 0, 0.5, 0.867]], "relaxed_in": "r²SCAN", "starting_structure": "a calculated one from the Alexandria database"}, "values": {"mean_charges_e": {"Sc": 1.68, "Ni": -0.28, "Ir": -2.56, "Si": 1.15}, "charges_of_unlike_sites_e": {"Ir1": -2.05, "Ir2": -2.81, "Si1": 1.42, "Si2": 1.45, "Si3": 0.86}, "mean_basin_volumes_Å3": {"Sc": 11.0, "Ni": 13.0, "Ir": 25.4, "Si": 10.5}}, "ground_state": {"method": "r²SCAN", "program": "our DFT code", "energy_above_hull_meV_per_atom": 46, "magnetic_order": "none"}, "run_times": {"this_property": ["Our DFT code, r²SCAN single point with Bader charges (10 atoms, 588 k-points): 58 s on 4 vCPUs (AMD EPYC)."]}}